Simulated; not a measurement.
{"formula": "Mo3Se2S4", "space_group": "P-6m2", "property": "lattice thermal conductivity", "of": {"temperature_K": 300}, "method": {"name": "harmonic phonons by finite displacements in r²SCAN+rVV10", "program": "Our DFT code for the forces and phonopy 4.13 for the interpolation, with our own scripts for the force constants and sums", "known_error": "In our tests of r²SCAN, 11 of 136 crystals with a measured structure had an imaginary mode, and in 7 crystals whose lowest mode was at 20i to 73i cm⁻¹, VASP's lay within 9 cm⁻¹ of it."}, "caution": "Some of these results are doubtful; see the notes after them.", "structure": {"cell": {"a": 3.214, "c": 19.584}, "sites": [["Mo", "1a", 0, 0, 0], ["Mo", "2h", "1/3", "2/3", 0.3269], ["Se", "2h", "1/3", "2/3", 0.0863], ["S", "2g", 0, 0, 0.2481], ["S", "2g", 0, 0, 0.4057]], "relaxed_in": "r²SCAN+rVV10", "starting_structure": "a calculated one from the Alexandria database"}, "values": {"conductivity_W_per_m_K": null}, "ground_state": {"method": "r²SCAN+rVV10", "program": "our DFT code", "energy_above_hull_meV_per_atom": 20, "magnetic_order": "none"}, "notes_on_the_results": {"notes": ["No conductivity was calculated, since the Boltzmann equation needs every phonon to be real.", "There are imaginary modes at 1 of the 8 wavevectors that were calculated. The lowest calculated mode is 12i cm⁻¹ at A. It has 54% of its kinetic energy on Mo, 29% on S and 17% on Se, and moves the atoms mostly perpendicular to c. So the crystal would probably distort at 0 K, unless zero-point motion prevents it. Heat can make such a structure stable, which harmonic phonons can't show.", "The remaining notes are on the crystal's structure and ground state.", "At its size, the gap in r²SCAN+rVV10 is typically 20 to 40% too narrow, by our tests, and can be under half the real one."]}, "run_times": {"this_property": ["Our DFT code, r²SCAN+rVV10 single point (9 atoms, 768 k-points): 51 s on 4 vCPUs (Intel Xeon).", "Our DFT code, r²SCAN+rVV10 single point, 65 runs: from 30 s (9 atoms, 768 k-points) to 8.8 min (36 atoms, 192 k-points) on 16 vCPUs, summing to 2.8 h.", "Our DFT code, r²SCAN DFPT permittivity and Born charges with their ground state (9 atoms, 200 k-points, further k-points of its own for the field's response): 17 s on 16 vCPUs (AMD EPYC).", "phonopy, phonon spectrum and thermal properties from given force constants (9 atoms): 2 s on 4 vCPUs (AMD EPYC).", "phonopy, phonon density of states from given force constants (9 atoms): 2 s on 4 vCPUs (AMD EPYC).", "Together these used 45 vCPU-hours."]}}